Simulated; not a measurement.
{"formula": "SrCrTeO6", "space_group": "P312", "property": "band gap and magnetic moments under pressure", "method": {"name": "r²SCAN, from cells of slightly less and more volume with the shape and atoms relaxed, at 0 K", "program": "dft", "known_error": "In our tests of r²SCAN on nine mostly stiff crystals without moments, the gap's dE/d ln V was on average 1.0 eV from the measured one and its dE/dP 7 meV per GPa, though a soft crystal's error per GPa can be many times that, and those tests say nothing of a magnet's slopes."}, "notes": ["The slopes leave out spin–orbit coupling, which can change them.", "The remaining notes are on the crystal's structure and ground state.", "r²SCAN can choose the wrong magnetic order, or give one to a crystal that really has none."], "caution": "Some of these results are doubtful; see the notes after them.", "structure": {"cell": {"a": 5.118, "c": 5.395}, "sites": [["Sr", "1a", 0, 0, 0], ["Cr", "1d", "1/3", "2/3", 0.5], ["Te", "1f", "2/3", "1/3", 0.5], ["O", "6l", 0.002, 0.3846, 0.7002]], "relaxed_in": "r²SCAN", "starting_structure": "a calculated one, made by putting other elements into a structure from the Materials Project or the Crystallography Open Database and relaxing it with the learned potential PET-OMat"}, "values": {"gap_slope_with_pressure_meV_per_GPa": -1.8, "gap_slope_with_log_volume_eV": 0.17, "least_direct_gap_slope_with_log_volume_eV": 0.22, "log_moment_slope_with_log_volume": 0.25, "hydrostatic_bulk_modulus_GPa": 95.1}, "ground_state": {"method": "r²SCAN", "program": "dft", "energy_above_hull_meV_per_atom": 13, "band_gap_eV": 0.95, "band_gap_with_spin_orbit_eV": 0.95, "magnetic_order": "antiferromagnetic"}, "notes_on_the_results": {"notes": ["With 2% less and more volume (steps of 0.02 in ln V), and the shape and atoms relaxed, in the same magnetic order, the pressure changes by +1.98 and −1.82 GPa, which is a bulk modulus of 95.1 GPa. Each 1% of volume changes a by 0.17% and c by 0.65%.", "The r²SCAN gap changes by −3 meV when squeezed and by +4 meV when stretched, so dE/d ln V is 0.17 eV and dE/dP is −1.8 meV per GPa.", "The least direct gap changes by −4 meV when squeezed and by +5 meV when stretched, so its dE/d ln V is 0.22 eV and its dE/dP is −2.3 meV per GPa.", "The integral of the spin density's size, which is 0.26 μB per atom, changes by −0.50% when squeezed and by +0.49% when stretched, so d ln m/d ln V is 0.25.", "A slope of under 1 eV in the volume is within the method's error, so even its sign is unsure.", "The remaining notes are on the crystal's structure and ground state.", "In its magnetic order, a distortion strains the crystal by up to 1.2% and shifts atoms by up to 0.08 Å, which is averaged out in the structure that is given.", "Without a U, the gap in r²SCAN of a compound with moments on an open d shell can be several times too narrow."]}, "run_times": {"this_property": ["r²SCAN relaxation in a fixed cell, 7 runs (36 atoms, 98 k-points, spin-polarised): from 2.0 min (5 steps) to 3.7 min (9 steps) on 16 vCPUs (AMD EPYC), summing to 21 min.", "r²SCAN single point with band energies, 3 runs (36 atoms, 98 k-points, spin-polarised): from 85 s (bands at 51 k-points) to 1.7 min (bands at 58 k-points) on 16 vCPUs (AMD EPYC), summing to 4.5 min.", "Together these used 6.8 vCPU-hours."]}}